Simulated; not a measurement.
{"formula": "KTlAgBr6", "space_group": "C2", "property": "altermagnetism and spin splitting", "method": {"name": "r²SCAN+rVV10", "program": "dft", "known_error": "Its classing of a given order agreed with a second analysis for all 137 antiferromagnets in our tests, so it is as sure as the calculated order and structure."}, "notes": ["The values leave out spin–orbit coupling.", "The remaining notes are on the crystal's structure and ground state.", "Without a U, the gap in r²SCAN+rVV10 of a compound with moments on an open d shell can be several times too narrow.", "r²SCAN+rVV10 can choose the wrong magnetic order, or give one to a crystal that really has none."], "values": {"is_altermagnet": false, "largest_spin_moment_within_a_sphere_μB": 0.31}, "structure": {"cell": {"a": 7.529, "b": 11.587, "c": 6.908, "beta": 96.37}, "sites": [["K", "2a", 0, 0, 0], ["Tl", "2b", 0, 0.6653, 0.5], ["Ag", "2b", 0, 0.3158, 0.5], ["Br", "4c", 0.12, 0.4788, 0.7394], ["Br", "4c", 0.1861, 0.8022, 0.7555], ["Br", "4c", 0.1914, 0.1621, 0.7053]], "relaxed_in": "r²SCAN+rVV10", "starting_structure": "a calculated one from the Alexandria database"}, "ground_state": {"method": "r²SCAN+rVV10", "program": "dft", "energy_above_hull_meV_per_atom": 45, "magnetic_order": "antiferromagnetic"}, "notes_on_the_results": {"notes": ["In the calculated order, spins are opposed in 2/3 of the Ag–Ag pairs at 6.91 Å and in none at 7.53 Å. The real crystal's pattern can be another.", "It isn't an altermagnet, since a translation takes one spin's atoms to the other's, which makes the two spins' bands the same at every k-point. None of the orders that were searched is one."]}}